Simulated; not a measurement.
{"formula": "C32H26Mn2N4O10", "space_group": "P-1", "property": "band gap and magnetic moments under pressure", "method": {"name": "r²SCAN+rVV10, from cells of slightly less and more volume with the shape and atoms relaxed, at 0 K", "program": "dft", "known_error": "In our tests of r²SCAN on nine mostly stiff crystals without moments, the gap's dE/d ln V was on average 1.0 eV from the measured one and its dE/dP 7 meV per GPa, though a soft crystal's error per GPa can be many times that, and those tests say nothing of a magnet's slopes."}, "notes": ["Its molecules, chains or layers are only weakly bound to one another, so the modulus, and any slope per GPa, is rough.", "The remaining notes are on the crystal's structure and ground state.", "Without a U, the gap in r²SCAN+rVV10 of a compound with moments on an open d shell can be several times too narrow.", "r²SCAN+rVV10 can choose the wrong magnetic order, or give one to a crystal that really has none."], "caution": "The crystal's structure or ground state is in some doubt; see the notes after the results.", "values": {"gap_slope_with_pressure_meV_per_GPa": -134, "gap_slope_with_log_volume_eV": 2.53, "least_direct_gap_slope_with_log_volume_eV": 2.4, "log_moment_slope_with_log_volume": 0.0, "hydrostatic_bulk_modulus_GPa": 18.8}, "structure": {"cell": {"a": 7.488, "b": 9.703, "c": 10.762, "alpha": 84.64, "beta": 71.93, "gamma": 68.71}, "sites": [["N", "2i", 0.0009, 0.3173, 0.4101], ["N", "2i", 0.1868, 0.441, 0.7094], ["H", "2i", 0.0845, 0.8673, 0.079], ["H", "2i", 0.0972, 0.0699, 0.6439], ["H", "2i", 0.1929, 0.7286, 0.2158], ["H", "2i", 0.1489, 0.5824, 0.0273], ["H", "2i", 0.2154, 0.1124, 0.401], ["H", "2i", 0.2196, 0.3245, 0.8755], ["H", "2i", 0.299, 0.0288, 0.9901], ["H", "2i", 0.3022, 0.9923, 0.8323], ["H", "2i", 0.3416, 0.4348, 0.0326], ["H", "2i", 0.3446, 0.8761, 0.4865], ["H", "2i", 0.3721, 0.7412, 0.6906], ["H", "2i", 0.4566, 0.4812, 0.1994], ["H", "2i", 0.5241, 0.1165, 0.7578], ["Mn", "2i", 0.0728, 0.3519, 0.2001], ["C", "2i", 0.0251, 0.173, 0.6015], ["C", "2i", 0.0576, 0.8348, 0.8932], ["C", "2i", 0.0881, 0.9255, 0.9872], ["C", "2i", 0.0893, 0.1952, 0.4668], ["C", "2i", 0.1353, 0.7169, 0.3205], ["C", "2i", 0.1582, 0.5745, 0.5144], ["C", "2i", 0.2316, 0.586, 0.3777], ["C", "2i", 0.2573, 0.4461, 0.578], ["C", "2i", 0.2806, 0.3247, 0.7699], ["C", "2i", 0.2894, 0.9475, 0.9303], ["C", "2i", 0.4025, 0.4692, 0.3041], ["C", "2i", 0.4261, 0.3326, 0.5022], ["C", "2i", 0.4503, 0.2071, 0.7031], ["C", "2i", 0.4712, 0.8084, 0.925], ["C", "2i", 0.4957, 0.3468, 0.3642], ["C", "2i", 0.4778, 0.7891, 0.4309], ["O", "2i", 0.0328, 0.712, 0.9341], ["O", "2i", 0.0505, 0.881, 0.7827], ["O", "2i", 0.1995, 0.4955, 0.0782], ["O", "2i", 0.3627, 0.1907, 0.1545], ["O", "2i", 0.4479, 0.7049, 0.9994]], "relaxed_in": "r²SCAN+rVV10", "starting_structure": "a measured one from the Crystallography Open Database"}, "ground_state": {"method": "r²SCAN+rVV10", "program": "dft", "energy_above_hull_meV_per_atom": 163, "band_gap_eV": 1.05, "magnetic_order": "ferromagnetic", "kind_of_order_is_decided_in_this_method": false}, "notes_on_the_results": {"notes": ["With 2% less and more volume (steps of 0.02 in ln V), and the shape and atoms relaxed, in the same magnetic order, the pressure changes by +0.40 and −0.36 GPa, which is a bulk modulus of 18.8 GPa. Each 1% of volume changes a by 0.51%, b by 0.60% and c by 0.12%, and the angles too.", "The r²SCAN+rVV10 gap changes by −49 meV when squeezed and by +52 meV when stretched, so dE/d ln V is 2.53 eV and dE/dP is −134.1 meV per GPa.", "The least direct gap changes by −46 meV when squeezed and by +50 meV when stretched, so its dE/d ln V is 2.40 eV and its dE/dP is −127.3 meV per GPa.", "The integral of the spin density's size, which is 0.14 μB per atom, changes by +0.01% when squeezed and by −0.01% when stretched, so d ln m/d ln V is 0.00. The net moment doesn't change.", "The remaining notes are on the crystal's structure and ground state.", "The magnetic order is undecided, since the lowest states are too close to rank with confidence.", "The gap depends on the order: in r²SCAN+rVV10 and on the same k-points, another state, with opposed spins and no net moment, has a gap that is 0.09 eV wider."]}, "run_times": {"this_property": ["r²SCAN+rVV10 relaxation in a fixed cell, 11 runs (74 atoms, 60 k-points, spin-polarised): from 62 s (1 step) to 5.8 min (12 steps) on 16 vCPUs (AMD EPYC), summing to 43 min.", "r²SCAN+rVV10 single point with band energies, 3 runs (74 atoms, 60 k-points, bands at 66 k-points, spin-polarised): 1.7 to 1.9 min each on 16 vCPUs (AMD EPYC), summing to 5.5 min.", "Together these used 13 vCPU-hours."]}}